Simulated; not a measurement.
{"formula": "Rb", "space_group": "Im-3m", "property": "phonon-limited electrical resistivity", "method": {"name": "Harmonic phonons and their coupling to the electrons by linear response in r²SCAN, without spin–orbit coupling, and then the Boltzmann equation, whose result our own script scales to the converged plasma energy", "program": "dft", "known_error": "In our tests it gave 0.8 to 1.4 times the measured resistivities of 15 elements, and over twice that of Cd."}, "notes": ["The mesh of phonons stands for a supercell 15 Å wide. The electrons' smearing of 0.4 eV, with which the phonons were calculated, can hide a weak charge-density wave. For the sums over the Fermi surface, the phonons and their coupling were interpolated onto a much denser mesh.", "The wire is a square one along an edge of the cubic cell, whose walls scatter every electron diffusely. Wires in other directions may differ: in our two tests on cubic metals, they gave up to 7% more in NiAl, and about twice as much in ReO₃.", "In our tests on 20 superconductors, λ in r²SCAN was typically 1.5 times the value inferred from experiment."], "caution": "Some of these results are doubtful; see the notes after them.", "structure": {"cell": {"a": 5.744}, "sites": [["Rb", "2a", 0, 0, 0]], "relaxed_in": "r²SCAN", "starting_structure": "a measured one from the Crystallography Open Database"}, "values": {"resistivity_300K_microohm_cm": 4.9, "resistivity_rise_300K_percent_per_K": 0.33, "resistivity_77K_microohm_cm": 1.2, "resistivity_of_8nm_wire_along_best_of_three_axes_300K_microohm_cm": 37, "current_weighted_mean_free_path_300K_nm": 54, "drude_lifetime_300K_fs": 68, "electronic_thermal_conductivity_by_wiedemann_franz_300K_W_per_m_K": 150, "plasma_energy_eV": 3.8, "root_mean_square_fermi_speed_1e6_m_per_s": 0.79, "states_of_both_spins_at_fermi_level_per_eV_per_atom": 0.85, "electron_phonon_coupling_lambda": 0.1, "transport_electron_phonon_coupling": 0.06, "phonon_energy_below_which_half_of_the_transport_coupling_lies_meV": 4.5, "phonon_energy_below_which_half_of_the_resistivity_at_77K_lies_meV": 4.4}, "measured": ["The measured resistivity is 12.8 μΩ cm, at 293 K (quoted by Wikipedia).", "A measured resistivity includes scattering by defects, and in a magnet by spins.", "Measured: plasma energy 3.65 eV (from optical plasma edge, core polarisation neglected).", "Measured: resistivity 11.29 μΩ cm (bcc (A2)).", "Measured: resistivity 12.5 μΩ cm (DC).", "Measured: resistivity 12.5 μΩ cm (bcc, 293 K)."], "ground_state": {"method": "r²SCAN", "program": "dft", "energy_above_hull_meV_per_atom": 0, "magnetic_order": "none"}, "notes_on_the_results": {"notes": ["In μΩ cm, the resistivity is 1207 times the transport coupling, λ_tr, over the square of the plasma energy in eV, times 1.00 for how fully 300 K excites the phonons, and times 0.99 for the rest: the current favours the states that scatter least, and the bands change within kT of the Fermi level. The rise with temperature and the value at 77 K are by Ziman's formula, which at 77 K lay 10 to 80% above the full Boltzmann equation in our tests.", "The mean free path isn't scaled to the converged plasma energy, and its convergence with the mesh for the Fermi surface wasn't checked. With an eighth of the points on the mesh for the Fermi surface, the resistivity comes out 4% higher, and the wire's differs by 1%. The full mesh's density of states is within 3% of the converged one. The phonons' own mesh wasn't refined. The phonons were calculated directly at none of the wavevectors that would double the primitive cell, so an instability there could be missed.", "The remaining notes are on the crystal's structure and ground state.", "Its volume ends 7% larger than in the measured structure from which it began, which is beyond the usual error."]}, "run_times": {"this_property": ["r²SCAN single point (1 atom, 5×5×5 k-mesh): 4 s on 4 vCPUs (AMD EPYC).", "r²SCAN relaxation, 2 runs (1 atom, 2 steps): 7 s (10×10×10 k-mesh) and 8 s (2,048 k-points) on 4 vCPUs (AMD EPYC).", "r²SCAN DFPT electron–phonon coupling with its ground state, Boltzmann resistivity and Eliashberg equations (1 atom, 9×9×9 k-mesh, 3×3×3 q-mesh, 24×24×24 fine k- and q-mesh): 53 s on 16 vCPUs (AMD EPYC).", "Together these used 15 vCPU-minutes."]}}